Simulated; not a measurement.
{"formula": "AgAu5Zn4", "space_group": "P4/mmm", "property": "orbital make-up of the electronic states", "method": {"name": "r²SCAN, with Löwdin's projections of the states", "program": "our DFT code", "known_error": "In our tests on 61 crystals, our DFT code and VASP agreed within 0.05 eV on a centre and 1 point on a share nine times in ten, but another choice of orbitals often changes a share by 10 to 60% of itself, and typically moves a centre by 0.1 eV, or by 0.3 for an early metal's d and 0.7 for a metal's p."}, "notes": ["Our DFT code projects the states on free atoms' orbitals, made orthogonal by Löwdin's method, and our own script averages over energy, so counts and shares are approximate.", "A shell's centre is the mean energy of the middle 80% of its filled states, over all its element's atoms, and its marks are the means around their 10% and 90% points. Its count includes its share of the bonds, so a formally empty shell has one too.", "In our tests against measurement (in arXiv:1505.05245 and arXiv:2007.11150), r²SCAN put the d states of Zn and Cd 1.6 to 3.2 eV too high.", "Energies are from the Fermi level, and states are counted down to −12 eV, or −17 for Zn 3d. A shell may have gaps between its marks, so its centre is a mean and needn't be a level. Weight in a distant band can pull a mark far out, and the centre too.", "Densities of states are of both spins, and are converged to about 5%, except beside narrow peaks and in dips. Those at the Fermi level are averaged over about 0.1 eV, so beside a steep edge they take in its tail.", "These states are calculated without spin–orbit coupling, which would split Au 5d."], "caution": "Some of these results are doubtful; see the notes after them.", "values": {"filled_shells": {"Ag 4d": {"electrons_per_atom": 9.9, "centre_eV": -4.6, "lower_mark_eV": -6.1, "upper_mark_eV": -3.2}, "Au 5d": {"electrons_per_atom": 9.8, "centre_eV": -5.01, "lower_mark_eV": -7.0, "upper_mark_eV": -3.4}, "Zn 3d": {"electrons_per_atom": 10.0, "centre_eV": -7.92, "lower_mark_eV": -8.3, "upper_mark_eV": -6.8}}, "states_at_the_fermi_level_per_eV_per_atom": 0.24, "mean_states_per_eV_per_atom_in_ranges_from_the_fermi_level": {"−1.5 to 0 eV": 0.26, "−0.3 to 0 eV": 0.24, "0 to 0.3 eV": 0.24, "0 to 1.5 eV": 0.22}, "shares_at_the_fermi_level_percent": {"Au 5d": 12, "Ag 4d": 2, "Zn 3d": 1, "the rest": 85}, "states_at_the_fermi_level_per_eV_per_atom_of_its_element": {"Ag 4d": 0.042, "Au 5d": 0.059, "Zn 3d": 0.005}}, "structure": {"cell": {"a": 3.066, "c": 16.991}, "sites": [["Ag", "1a", 0, 0, 0], ["Au", "1d", 0.5, 0.5, 0.5], ["Au", "2h", 0.5, 0.5, 0.1136], ["Au", "2h", 0.5, 0.5, 0.305], ["Zn", "2g", 0, 0, 0.207], ["Zn", "2g", 0, 0, 0.4024]], "relaxed_in": "r²SCAN", "starting_structure": "a calculated one from the Alexandria database"}, "ground_state": {"method": "r²SCAN", "program": "our DFT code", "energy_above_hull_meV_per_atom": 8, "magnetic_order": "none"}, "notes_on_the_results": {"notes": ["Within 1.5 eV of the Fermi level the density of states, per eV and atom and averaged over about 0.1 eV, is highest (0.29) at the lower end of that range. Within 1.5 eV of the Fermi level it is lowest (0.21) at +1.15 eV.", "The rest of the states lies in shells that aren't named, such as most elements' outer s, or in no orbital, as between the atoms. At the Fermi level it is so large that the named shells are a poor description. Most metals' empty p shells aren't projected on, so their neighbours' counts and shares take in part of that weight."]}, "run_times": {"this_property": ["Our DFT code, r²SCAN single point with density of states (10 atoms, 432 k-points, 1,764-point k-mesh for the density of states): 21 s on 16 vCPUs (AMD EPYC)."]}}